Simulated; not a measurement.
{"formula": "NiCr3(PO4)6", "space_group": "P1", "property": "magnetic moments under pressure", "method": {"name": "r²SCAN+U (U = 2.4 eV on Ni and 1 eV on Cr), from cells of slightly less and more volume with the shape and atoms relaxed, at 0 K", "program": "dft", "known_error": "In our tests of r²SCAN on three strongly magnetic metals, the net moment's fall with pressure was within 12% of the measured one in two of them, but three times too small in YFe₂, and in 29 crystals whose d ln m/d ln V was 1 or more, another meta-GGA found no magnetic order in half, and typically differed by a factor of two in the rest."}, "notes": ["The remaining notes are on the crystal's structure and ground state.", "r²SCAN+U can choose the wrong magnetic order, or give one to a crystal that really has none.", "With a U, an order of the d orbitals can distort a crystal far more than it really does."], "caution": "The crystal's structure or ground state is in some doubt; see the notes after the results.", "values": {"log_moment_slope_with_log_volume": 2.47, "hydrostatic_bulk_modulus_GPa": 52.1}, "structure": {"cell": {"a": 8.146, "b": 8.156, "c": 8.529, "alpha": 61.63, "beta": 61.58, "gamma": 60.09}, "sites": [["Ni", "1a", 0, 0, 0], ["Cr", "1a", 0.2194, 0.2121, 0.3529], ["Cr", "1a", 0.4905, 0.494, 0.5196], ["Cr", "1a", 0.7118, 0.7061, 0.874], ["P", "1a", 0.1051, 0.8209, 0.6929], ["P", "1a", 0.3216, 0.6056, 0.1839], ["P", "1a", 0.382, 0.1021, 0.6925], ["P", "1a", 0.6077, 0.8856, 0.1866], ["P", "1a", 0.8233, 0.3785, 0.6916], ["P", "1a", 0.8872, 0.3214, 0.1851], ["O", "1a", 0.0927, 0.2423, 0.2111], ["O", "1a", 0.1348, 0.8279, 0.8531], ["O", "1a", 0.1643, 0.9751, 0.5067], ["O", "1a", 0.1754, 0.8172, 0.1534], ["O", "1a", 0.1801, 0.1401, 0.8464], ["O", "1a", 0.2471, 0.4574, 0.2015], ["O", "1a", 0.2515, 0.6138, 0.6732], ["O", "1a", 0.3521, 0.1598, 0.5041], ["O", "1a", 0.3548, 0.5401, 0.3715], ["O", "1a", 0.4597, 0.0951, 0.1979], ["O", "1a", 0.4625, 0.2477, 0.6721], ["O", "1a", 0.5273, 0.5762, 0.032], ["O", "1a", 0.5326, 0.8922, 0.7279], ["O", "1a", 0.5398, 0.733, 0.3732], ["O", "1a", 0.5844, 0.8659, 0.0282], ["O", "1a", 0.6173, 0.4576, 0.6722], ["O", "1a", 0.7296, 0.3592, 0.369], ["O", "1a", 0.8166, 0.856, 0.1611], ["O", "1a", 0.8269, 0.1823, 0.853], ["O", "1a", 0.8398, 0.532, 0.7331], ["O", "1a", 0.8593, 0.1666, 0.1596], ["O", "1a", 0.8813, 0.5173, 0.0259], ["O", "1a", 0.8951, 0.8394, 0.7269], ["O", "1a", 0.9823, 0.3536, 0.5059]], "relaxed_in": "r²SCAN+U (U = 2.4 eV on Ni and 1 eV on Cr)", "starting_structure": "a calculated one from the Alexandria database"}, "ground_state": {"method": "r²SCAN+U", "program": "dft", "energy_above_hull_meV_per_atom": 123, "magnetic_order": "ferromagnetic"}, "notes_on_the_results": {"notes": ["With 2% less and more volume (steps of 0.02 in ln V), and the shape and atoms relaxed, in the same magnetic order, the pressure changes by +1.08 and −1.00 GPa, which is a bulk modulus of 52.1 GPa. Each 1% of volume changes a by 0.31%, b by 0.32% and c by 0.37%, and the angles too.", "The integral of the spin density's size, which is 0.29 μB per atom, changes by −5.32% when squeezed and by +4.57% when stretched, so d ln m/d ln V is 2.47. The net moment doesn't change.", "The remaining notes are on the crystal's structure and ground state.", "The crystal's relaxation began in space group R3 with 34 atoms in the primitive cell, and didn't keep that symmetry.", "The crystal comes out as a metal with its U, which suits insulators: a U favours moments, and an order of charges or orbitals that would open a gap can be missed."]}, "run_times": {"this_property": ["r²SCAN+U relaxation in a fixed cell, 11 runs (34 atoms, 6×6×6 k-mesh, spin-polarised): from 4.0 min (2 steps) to 16 min (6 steps) on 16 vCPUs (AMD EPYC), summing to 1.8 h."]}}